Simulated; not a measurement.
{"formula": "La4Co3C5", "space_group": "C2/m", "property": "altermagnetism and spin splitting", "method": {"name": "r²SCAN", "program": "dft", "known_error": "Its classing of a given order agreed with a second analysis for all 137 antiferromagnets in our tests, so it is as sure as the calculated order and structure."}, "notes": ["The remaining notes are on the crystal's structure and ground state.", "r²SCAN puts the magnetic metals Cr, Fe and Co too low in energy beside many of their compounds, so one that has been made can seem unstable, most of all where that element is among its competing phases.", "r²SCAN can give a metal moments that are too large, or that the real one lacks, and can choose the wrong order."], "values": {"is_altermagnet": false, "largest_spin_moment_within_a_sphere_μB": 1.38}, "structure": {"cell": {"a": 11.659, "b": 3.885, "c": 9.689, "beta": 111.74}, "sites": [["La", "4i", 0.1028, 0, 0.3945], ["La", "4i", 0.2545, 0, 0.8381], ["Co", "2a", 0, 0, 0], ["Co", "4i", 0.4584, 0, 0.1641], ["C", "2b", 0, 0.5, 0], ["C", "4i", 0.3186, 0, 0.3809], ["C", "4i", 0.3988, 0, 0.3109]], "relaxed_in": "r²SCAN", "starting_structure": "a calculated one from the Alexandria database"}, "ground_state": {"method": "r²SCAN", "program": "dft", "energy_above_hull_meV_per_atom": 45, "magnetic_order": "antiferromagnetic"}, "notes_on_the_results": {"notes": ["In the calculated order, spins are parallel out to 3.88 Å, and opposed in all of the Co1–Co2 pairs at 4.98 Å and in all of the Co2–Co2 pairs at 5.10 Å. An element's sites are numbered as they come in the structure. The real crystal's pattern can be another.", "It isn't an altermagnet, since a translation takes one spin's atoms to the other's, which makes the two spins' bands the same at every k-point. None of the orders that were searched is one."]}}